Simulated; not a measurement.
{"formula": "SrAgSeF", "space_group": "P4/nmm", "property": "Seebeck coefficient against doping and temperature", "of": {"carriers": "holes"}, "method": {"name": "Boltzmann equation at a constant relaxation time, on HSE06's bands with spin–orbit coupling, as our own script fitted them to its levels and r²SCAN's", "program": "The DFT code and BoltzTraP2 26.3.1", "known_error": "In our only tests with gaps over 1 eV in r²SCAN, on three oxides and TiCoSb, whose gaps reach 2.2 eV, it fell short of all 14 measured coefficients, typically by a third. Our checks add no k-points between the lines that a note describes, so a value can occasionally be off by several times what they show, above all where many bands cross near an edge, as in a supercell."}, "notes": ["Each mass is that of one parabolic band with as many holes and the same conductivity or Seebeck coefficient.", "While one sign of carrier conducts, the coefficient depends on how the relaxation time changes with energy, and not on its length. The second set of values has scattering in proportion to the density of states, which in doped crystals missed measurements by more, nearly always falling short, and sometimes had the wrong sign.", "Doping only moves the Fermi level in the static crystal's bands, which is crude at 10²¹ per cm³. Phonon drag and polarons are left out, and whether the crystal can be so doped or so heated isn't calculated.", "The remaining notes are on the crystal's structure and ground state.", "r²SCAN puts Cu's and Ag's filled d levels too high, so such a compound's gap is typically 0.6 to 1.1 eV too narrow, and can close."], "caution": "Some of these results are doubtful; see the notes after them.", "structure": {"origin_choice": 2, "cell": {"a": 4.159, "c": 9.329}, "sites": [["Ag", "2a", 0.75, 0.25, 0], ["Sr", "2c", 0.25, 0.25, 0.3523], ["Se", "2c", 0.25, 0.25, 0.8025], ["F", "2b", 0.75, 0.25, 0.5]], "relaxed_in": "r²SCAN", "starting_structure": "a calculated one, made by putting other elements into a structure from the Materials Project or the Crystallography Open Database and relaxing it with the learned potential PET-OMat"}, "values": {"net_doping_per_cm3": [1e+18, 1e+19, 1e+20, 1e+21], "seebeck_coefficient_microvolt_per_K": {"300 K": [530, 333, 152, 63], "600 K": [639, 442, 252, 108], "900 K": [704, 506, 312, 140]}, "seebeck_coefficient_with_scattering_by_density_of_states_microvolt_per_K": {"300 K": [482, 286, 105, 31], "600 K": [573, 376, 186, 63], "900 K": [635, 437, 244, 92]}, "seebeck_coefficient_by_axis_microvolt_per_K": {"a": {"300 K": [530, 334, 152, 62], "600 K": [639, 442, 252, 107], "900 K": [704, 506, 312, 139]}, "c": {"300 K": [null, null, null, null], "600 K": [null, null, null, null], "900 K": [null, null, null, null]}}, "conductivity_over_relaxation_time_1e18_per_ohm_m_s": {"300 K": [0.03, 0.3, 2.7, 21], "600 K": [0.025, 0.25, 2.4, 21], "900 K": [0.022, 0.22, 2.2, 20]}, "conductivity_over_relaxation_time_by_axis_1e18_per_ohm_m_s": {"a": {"300 K": [0.045, 0.45, 4.0, 32], "600 K": [0.037, 0.37, 3.6, 31], "900 K": [0.033, 0.33, 3.3, 30]}, "c": {"300 K": [null, null, null, null], "600 K": [null, null, null, null], "900 K": [null, null, null, null]}}, "undoped_seebeck_coefficient_microvolt_per_K": {"900 K": -618}, "undoped_seebeck_coefficient_with_scattering_by_density_of_states_microvolt_per_K": {"900 K": -1079}, "undoped_seebeck_coefficient_by_axis_microvolt_per_K": {"a": {"900 K": -476}, "c": {"900 K": -1182}}, "undoped_conductivity_over_relaxation_time_1e18_per_ohm_m_s": {"900 K": 2.7e-05}, "undoped_conductivity_over_relaxation_time_by_axis_1e18_per_ohm_m_s": {"a": {"900 K": 3.2e-05}, "c": {"900 K": 1.6e-05}}, "undoped_carriers_of_each_sign_per_cm3": {"900 K": 260000000000000.0}, "fermi_level_below_the_valence_band_top_eV": {"300 K": [-0.1, -0.04, 0.04, 0.2], "600 K": [-0.26, -0.14, -0.01, 0.19], "900 K": [-0.44, -0.26, -0.07, 0.17]}, "conductivity_mass_in_electron_masses": {"300 K": [0.93, 0.94, 1.0, 1.3], "600 K": [1.1, 1.1, 1.2, 1.3], "900 K": [1.3, 1.3, 1.3, 1.4]}, "seebeck_mass_in_electron_masses": {"300 K": [1.3, 1.3, 1.3, 2.1], "600 K": [1.5, 1.6, 1.6, 2.0], "900 K": [1.7, 1.7, 1.7, 1.8]}, "highest_power_factor_over_relaxation_time_1e10_W_per_m_K2_s": {"300 K": 8.3, "600 K": 24, "900 K": 39}, "doping_at_that_power_factor_per_cm3": {"300 K": 1e+21, "600 K": 9e+20, "900 K": 9e+20}, "seebeck_coefficient_at_that_power_factor_microvolt_per_K": {"300 K": 63, "600 K": 116, "900 K": 148}, "with_a_coefficient_of_at_least_100_microvolt_per_K": {"highest_power_factor_over_relaxation_time_1e10_W_per_m_K2_s": {"300 K": 6.3}, "doping_at_that_power_factor_per_cm3": {"300 K": 3e+20}, "seebeck_coefficient_at_that_power_factor_microvolt_per_K": {"300 K": 101}}, "gap_of_these_bands_eV": 1.96}, "ground_state": {"method": "r²SCAN", "program": "dft", "energy_above_hull_meV_per_atom": 0, "magnetic_order": "none"}, "notes_on_the_results": {"notes": ["The bands are r²SCAN's, corrected by a fit to HSE06's own levels at 40 k-points. Near the edges the fit misses a point that is left out of it by about 1 meV, on average.", "The bands have a gap of 1.96 eV, against a gap of 1.47 eV in r²SCAN with spin–orbit coupling.", "Within 0.3 eV of their top, the valence bands have maxima at Γ (one valley) and at Γ (one valley, 0.18 eV lower).", "The sums count the calculated bands' states within 1.2 eV of the band edges, with BoltzTraP2's limit on the Fermi function's argument (fd._FD_XMAX) set to 60. For the second set, our script finds the mean squared velocity at each energy in bins of 0.005 meV, on up to eight randomly shifted k-meshes.", "BoltzTraP2 interpolated the bands from 509 k-points that symmetry leaves distinct, and misses further points near the edges by about 1 meV. The crystal's lattice planes lie up to 9.3 Å apart, so each k-point near a band edge was put on a line of 16 across the zone, at right angles to those planes. As a check, the sums were repeated with lines of half as many, and with a Fourier series that is smoother from one line to the next, each time with other random shifts. That changes the given tables of Seebeck coefficients and conductivities by 1% or less, with a coefficient's size taken as at least 86 μV/K and at most 500. The values along an axis are null wherever it conducts under 2% as well as the best, since the fit's errors of a few meV can exceed the bands' own dispersion along it.", "The undoped values hang on the gap, and the coefficient above all on the assumption that electrons and holes have the same relaxation time. At 900 K they hold only for a perfect crystal, since a real one's defects can outnumber so few carriers. At 300 and 600 K so few carriers cross the gap that they aren't given.", "The values without an axis are for grains of all orientations side by side. It can conduct under 5% as well along c as it does at best, so the coefficient there is of little use.", "The highest power factor is sought among the dopings of 10¹⁷ to 10²¹ per cm³ that give the coefficient the carriers' own sign, and leave the Fermi level within 0.5 eV of the gap. At 300 K it is still rising at one of those limits. At 300 K its coefficient is under 100 μV/K in size, so the carriers' own conduction of heat would leave a poor thermoelectric."]}, "run_times": {"this_property": ["r²SCAN+SOC single point with band energies, 3 runs (8 atoms, 64 k-points): from 12 s (bands at 40 k-points) to 15 s (bands at 66 k-points) on 16 vCPUs (AMD EPYC), summing to 41 s.", "r²SCAN+SOC single point with band energies, 3 runs (8 atoms, 64 k-points): from 17 s (bands at 10 k-points) to 20 s (bands at 13 k-points) on 4 vCPUs (AMD EPYC), summing to 56 s.", "Gaussian-process model of a hybrid's correction to the bands, 3 runs: 1 to 2 s each on 4 vCPUs (AMD EPYC), summing to 4 s.", "HSE06+SOC single point with band energies, 2 runs (8 atoms, 32 k-points, light settings): 59 s (bands at 12 k-points) and 74 s (bands at 18 k-points) on 16 vCPUs (AMD EPYC).", "r²SCAN+SOC single point with band energies, 3 runs (8 atoms, 64 k-points, bands at 121 k-points): 22 to 43 s each on 16 vCPUs (Intel Xeon), summing to 98 s.", "BoltzTraP2, band interpolation and Boltzmann transport, 3 runs (8 atoms, 5 bands): from 9 s (509 irreducible k-points) to 10 s (277 irreducible k-points) on 4 vCPUs (AMD EPYC), summing to 29 s.", "BoltzTraP2, band interpolation and search for valleys (8 atoms, 5 bands, 152 irreducible k-points): 2 s on 4 vCPUs (AMD EPYC).", "Together these used 79 vCPU-minutes."]}}